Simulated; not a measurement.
{"formula": "Rb2GdTmS4", "space_group": "P-3m1", "property": "effective masses", "method": {"name": "r²SCAN+rVV10 without spin–orbit coupling or phonons, as the bare bands' conductivity masses, averaged over each edge's carriers at 300 K", "program": "Our DFT code and BoltzTraP2 26.3.1", "known_error": "We have no test on magnets, whose masses depend strongly on the functional."}, "notes": ["A carrier's mass is the harmonic mean over directions.", "The distance to the next band is the least at one k-point, among the states within 0.1 eV of the edge.", "The masses are averaged over magnetic domains.", "Spin–orbit coupling on its heavy atoms can change the masses markedly.", "Real 4f levels, which are left out, can lie within the gap, and then take the place of a band edge.", "The moments are held in their order, which a real crystal may have lost at 300 K. Another order, even of nearly the same energy, can halve or double a heavy mass.", "Values are capped at 50 mₑ. A heavier mass is only rough, and the interpolation's noise can make it far too light.", "The remaining notes are on the crystal's structure and ground state.", "Tm is calculated as trivalent, with its 4f electrons held in the core, so their moment and levels are left out. Its PAW file is pslibrary's, regenerated with an added f projector that was set by agreement with VASP.", "Tm's empty 4f level may really lie below the conduction band, and narrow the gap.", "The gap in r²SCAN+rVV10 is usually too narrow, unless a real 4f level lies inside it.", "r²SCAN+rVV10 can choose the wrong magnetic order, or give one to a crystal that really has none."], "values": {"electron_mass_mₑ": 0.68, "electron_masses_by_direction_mₑ": {"in the ab plane": 0.63, "along c": 0.84}, "electron_density_of_states_mass_mₑ": 1.2, "effective_density_of_conduction_states_at_300_K_per_cm3": 3.3e+19, "distance_to_the_next_conduction_band_of_its_spin_eV": 0.03, "hole_mass_mₑ": 1.1, "hole_masses_by_direction_mₑ": {"in the ab plane": 0.76, "along c": "over 50"}, "hole_density_of_states_mass_mₑ": 3.4, "effective_density_of_valence_states_at_300_K_per_cm3": 1.6e+20, "distance_to_the_next_valence_band_of_its_spin_eV": 0.0}, "structure": {"cell": {"a": 4.029, "c": 15.231}, "sites": [["Rb", "2d", "1/3", "2/3", 0.2524], ["Gd", "1a", 0, 0, 0], ["Tm", "1b", 0, 0, 0.5], ["S", "2d", "1/3", "2/3", 0.5941], ["S", "2d", "1/3", "2/3", 0.9007]], "relaxed_in": "r²SCAN+rVV10", "starting_structure": "a calculated one from the Open Quantum Materials Database"}, "ground_state": {"method": "r²SCAN+rVV10", "program": "our DFT code", "energy_above_hull_meV_per_atom": 3, "magnetic_order_without_the_4f_moments_of_Tm": "antiferromagnetic"}, "notes_on_the_results": {"notes": ["Holes: 0.76 mₑ in the ab plane and over 59 along c, with a harmonic mean of 1.13. Their density-of-states mass, with all bands and valleys, is 3.45 mₑ. At the edge's own wavevector, the next band of its spin lies 0.01 eV lower. Among the states within 0.1 eV of the edge, that vertical distance falls to zero.", "The magnetic cell is twice as large as the crystal's primitive cell. That folds the bands, so the next band can be the same one, brought from another wavevector."]}, "run_times": {"this_property": ["Our DFT code, r²SCAN+rVV10 single point with band energies, 6 runs (16 atoms, 150 k-points, spin-polarised): from 35 s (bands at 253 k-points) to 83 s (bands at 320 k-points) on 16 vCPUs (Intel Xeon), summing to 6.5 min.", "BoltzTraP2, band interpolation and Boltzmann transport (16 atoms, 20 bands, 759 irreducible k-points): 23 s on 4 vCPUs (Intel Xeon).", "Together these used 1.8 vCPU-hours."]}}